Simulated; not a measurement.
{"material": "amorphous Si₁O₀.₄₄N₁.₀₄ on InGaAs₂", "family": "amorphous insulators on silicon, germanium and other cubic channels", "design": {"channel": "InGaAs2", "host": "Si", "guest": null, "share": 0.5, "nitrogen": 0.7}, "what": "one periodic stack of amorphous Si₁O₀.₄₄N₁.₀₄ and InGaAs₂(001), with two interfaces", "formula": "Ga24In24As40N82O35Si73", "method": "A stack is periodic, with two abrupt interfaces on InGaAs₂(001), and has no native oxide, interlayer, hydrogen or fixed charge. Both of the channel's faces end in Ga and In. The insulator has just enough extra anions to take the electrons of the faces' cut bonds. The channel is an unstrained, ordered cell of eight atoms, and not a random alloy. The insulator was melted and quenched between the faces by the learned potential PET-MAD, with every mass set to 25 u, under restraints that keep the channel whole, its back bonds free of anions, the anions apart and the film unpolarised. Then r²SCAN relaxed it for up to about eight steps at one k-point, with the channel's inner planes held, and lined up the two sides by the potentials at their atoms. The insulator's edges are medians over 5 cells of the glass alone, which PET-MAD quenched and r²SCAN relaxed. They are from PBE0 with 1/ε∞ of exact exchange, in one snapshot of PET-MAD's zero-point and 300 K vibrations. The channel's edges are HSE06's at r²SCAN's lattice, with the valence edge raised as spin–orbit coupling raises r²SCAN's. The code is our DFT code, but for the channel's lattice and spin–orbit shift and the glass's ε∞, which are VASP's.", "check_against_measurements": {"summary": "This method failed its check, against internal photoemission from one group on 12 channels and photoemission from seven groups on silicon. Between channels, a change in the insulator's conduction edge over the channel's valence edge was 0.68 eV off (root mean square), where 0.5 was allowed and predicting no change gives 0.70. A change of insulator was 0.69 eV off for electrons, against 0.64, and 0.87 for holes, against 0.92. Without silica, both were about twice as far off as predicting no change. Against internal photoemission, the conduction edges of insulators other than silica lay 0.5 eV too low on silicon, on average, and 0.5 eV too high on germanium. Barriers for holes were 0.7 eV too high on average, and Al₂O₃'s and HfO₂'s on silicon 0.9 to 2.3 eV too high. Nine of the alloy channels weren't compared, SiGe among them. The channel's gap, which the barrier for electrons subtracts, is unchecked, as are the density, the permittivity and the bonds.", "properties": {}}, "caveats": ["The potential feels no long-range field, and it sets where the ions near the interface end up, and so the interface's dipole. Melting eight pairs again in r²SCAN moved their mean barriers by up to 0.7 eV, and the standard errors leave that out.", "A stack has a gap if r²SCAN gives it over 0.3 eV at its one k-point. The others are averaged in, and the mean is unsound if they are the majority.", "By our own rule, a cell is partly crystallised if its cations' strongest Bragg peak is over half a perfect crystal's. Glassy ones have 0.15 to 0.4 of it, and some lie between.", "The hybrid's gaps of these glasses can miss those of real films by about 2 eV either way. Silica's is 9.9 eV against a measured 8.9 (Afanas'ev and Stesmans, 2000)."], "this_stack": {"electron_barrier_ev": null, "hole_barrier_ev": null, "r2scan_gap_at_one_k_point_ev": 0.028}, "mean_of_all_stacks": {"electron_barrier_ev": null, "hole_barrier_ev": null, "percent_with_a_gap": 20.0}, "partly_crystallised": false, "strongest_bragg_peak_of_the_cations": 0.174, "mean_atom_of_the_channel_faces": {"bonds_to_insulator_anions": 1.75, "bonds_to_insulator_cations": 0.25, "bonds_along_the_face": 0.0, "share_with_under_four_bonds": 0.312}, "largest_force_left_ev_angstrom": 0.12, "quench_ps": 13.8, "structure_from_learned_potential": {"lattice_angstrom": [[11.782, 0.0, 0.0], [0.0, 11.782, 0.0], [0.0, 0.0, 35.093]], "sites_fractional": [["Ga", 0.9838, 0.0241, 0.409], ["In", 0.2742, 0.2942, 0.425], ["Ga", 0.0023, 0.5242, 0.4176], ["In", 0.2374, 0.7574, 0.4146], ["Ga", 0.543, 0.0275, 0.4046], ["In", 0.7244, 0.2511, 0.4218], ["Ga", 0.4752, 0.5201, 0.4332], ["In", 0.7913, 0.7962, 0.4165], ["As", 0.1128, 0.3764, 0.3785], ["As", 0.3847, 0.1409, 0.3807], ["As", 0.1061, 0.8845, 0.3745], ["As", 0.3926, 0.639, 0.3793], ["As", 0.6013, 0.3957, 0.3855], ["As", 0.8764, 0.1577, 0.3706], ["As", 0.6204, 0.8665, 0.3726], ["As", 0.8881, 0.6405, 0.3751], ["Ga", 0.0082, 0.2577, 0.3333], ["In", 0.2545, 0.0064, 0.3367], ["Ga", 0.004, 0.7539, 0.3326], ["In", 0.2534, 0.5044, 0.3387], ["Ga", 0.5035, 0.2597, 0.3372], ["In", 0.756, 0.0069, 0.3354], ["Ga", 0.5007, 0.7509, 0.3337], ["In", 0.748, 0.5018, 0.3385], ["As", 0.1151, 0.125, 0.2938], ["As", 0.385, 0.375, 0.2938], ["As", 0.1151, 0.625, 0.2938], ["As", 0.385, 0.875, 0.2938], ["As", 0.6151, 0.125, 0.2938], ["As", 0.885, 0.375, 0.2938], ["As", 0.6151, 0.625, 0.2938], ["As", 0.885, 0.875, 0.2938], ["Ga", 0.0, 0.0, 0.2518], ["In", 0.25, 0.25, 0.2518], ["Ga", 0.0, 0.5, 0.2518], ["In", 0.25, 0.75, 0.2518], ["Ga", 0.5, 0.0, 0.2518], ["In", 0.75, 0.25, 0.2518], ["Ga", 0.5, 0.5, 0.2518], ["In", 0.75, 0.75, 0.2518], ["As", 0.1151, 0.375, 0.2098], ["As", 0.385, 0.125, 0.2098], ["As", 0.1151, 0.875, 0.2098], ["As", 0.385, 0.625, 0.2098], ["As", 0.6151, 0.375, 0.2098], ["As", 0.885, 0.125, 0.2098], ["As", 0.6151, 0.875, 0.2098], ["As", 0.885, 0.625, 0.2098], ["Ga", 0.0, 0.25, 0.1679], ["In", 0.25, 0.0, 0.1679], ["Ga", 0.0, 0.75, 0.1679], ["In", 0.25, 0.5, 0.1679], ["Ga", 0.5, 0.25, 0.1679], ["In", 0.75, 0.0, 0.1679], ["Ga", 0.5, 0.75, 0.1679], ["In", 0.75, 0.5, 0.1679], ["As", 0.1151, 0.125, 0.1259], ["As", 0.385, 0.375, 0.1259], ["As", 0.1151, 0.625, 0.1259], ["As", 0.385, 0.875, 0.1259], ["As", 0.6151, 0.125, 0.1259], ["As", 0.885, 0.375, 0.1259], ["As", 0.6151, 0.625, 0.1259], ["As", 0.885, 0.875, 0.1259], ["Ga", 0.0016, 0.9965, 0.0802], ["In", 0.2627, 0.2338, 0.0856], ["Ga", 0.0084, 0.4915, 0.0878], ["In", 0.2531, 0.7465, 0.0818], ["Ga", 0.4979, 0.0055, 0.0826], ["In", 0.7494, 0.2491, 0.0811], ["Ga", 0.5063, 0.5015, 0.0815], ["In", 0.7452, 0.7548, 0.0841], ["As", 0.1377, 0.3714, 0.0486], ["As", 0.3746, 0.112, 0.037], ["As", 0.119, 0.8686, 0.0373], ["As", 0.3993, 0.632, 0.0387], ["As", 0.6224, 0.3818, 0.0374], ["As", 0.8819, 0.1217, 0.035], ["As", 0.618, 0.8875, 0.0412], ["As", 0.8795, 0.6097, 0.0525], ["Ga", 0.985, 0.2924, 0.0118], ["In", 0.2776, 0.9415, 0.9861], ["Ga", 0.0329, 0.6895, 0.0121], ["In", 0.2758, 0.4869, 0.001], ["Ga", 0.5081, 0.2378, 0.0024], ["In", 0.7245, 0.0104, 0.9882], ["Ga", 0.4642, 0.8095, 0.9999], ["In", 0.7848, 0.4955, 0.9944], ["N", 0.4958, 0.515, 0.9158], ["Si", 0.2446, 0.9883, 0.8898], ["N", 0.9486, 0.8517, 0.8143], ["Si", 0.2692, 0.9396, 0.4933], ["O", 0.635, 0.152, 0.7796], ["N", 0.8587, 0.0782, 0.7839], ["N", 0.7241, 0.5882, 0.5333], ["Si", 0.7769, 0.045, 0.4566], ["N", 0.2185, 0.1073, 0.6956], ["Si", 0.5837, 0.0605, 0.5996], ["O", 0.2016, 0.5712, 0.5601], ["Si", 0.5322, 0.1063, 0.8069], ["N", 0.2429, 0.4868, 0.7338], ["N", 0.235, 0.1225, 0.8639], ["N", 0.722, 0.7651, 0.6086], ["Si", 0.7545, 0.6265, 0.8766], ["O", 0.131, 0.6603, 0.6804], ["N", 0.1643, 0.7878, 0.8079], ["N", 0.3357, 0.4539, 0.4479], ["N", 0.0011, 0.5975, 0.5169], ["O", 0.5818, 0.2014, 0.6046], ["Si", 0.878, 0.2777, 0.5836], ["N", 0.2369, 0.2195, 0.4847], ["N", 0.434, 0.1969, 0.8281], ["N", 0.6402, 0.0052, 0.6436], ["Si", 0.9093, 0.992, 0.8185], ["N", 0.305, 0.3374, 0.6827], ["N", 0.4784, 0.1218, 0.9009], ["N", 0.4884, 0.4283, 0.7243], ["Si", 0.8655, 0.7482, 0.6261], ["Si", 0.926, 0.5145, 0.6014], ["N", 0.4506, 0.0355, 0.5834], ["Si", 0.3855, 0.9245, 0.7743], ["O", 0.7229, 0.1352, 0.9108], ["Si", 0.1444, 0.3155, 0.5095], ["Si", 0.987, 0.5669, 0.8845], ["N", 0.8217, 0.2001, 0.5442], ["Si", 0.7528, 0.1333, 0.7567], ["N", 0.9961, 0.0801, 0.6558], ["Si", 0.3421, 0.0075, 0.5541], ["Si", 0.1467, 0.2127, 0.5838], ["O", 0.0837, 0.6472, 0.8648], ["O", 0.6091, 0.1419, 0.5274], ["O", 0.822, 0.2874, 0.8249], ["Si", 0.0053, 0.2089, 0.6357], ["O", 0.593, 0.4126, 0.7981], ["Si", 0.0089, 0.9556, 0.6281], ["N", 0.8771, 0.8955, 0.6247], ["Si", 0.2371, 0.605, 0.7034], ["N", 0.8064, 0.7613, 0.7595], ["Si", 0.3711, 0.1863, 0.5033], ["N", 0.3663, 0.9265, 0.8788], ["N", 0.4148, 0.556, 0.7847], ["O", 0.86, 0.5123, 0.6423], ["Si", 0.7226, 0.7175, 0.5608], ["N", 0.9224, 0.6427, 0.9717], ["Si", 0.9003, 0.2185, 0.7935], ["O", 0.5576, 0.5912, 0.4705], ["N", 0.5053, 0.4017, 0.6485], ["Si", 0.3602, 0.4441, 0.6522], ["N", 0.8011, 0.4791, 0.779], ["Si", 0.1122, 0.654, 0.8199], ["Si", 0.6805, 0.5189, 0.8102], ["Si", 0.3396, 0.3829, 0.726], ["Si", 0.8129, 0.3958, 0.7386], ["N", 0.4431, 0.8083, 0.7874], ["N", 0.9389, 0.4068, 0.9813], ["O", 0.3332, 0.5688, 0.6708], ["N", 0.7307, 0.7519, 0.4689], ["N", 0.0322, 0.2221, 0.5028], ["N", 0.253, 0.1178, 0.5706], ["Si", 0.8964, 0.5441, 0.8092], ["N", 0.8708, 0.398, 0.4985], ["O", 0.7311, 0.4926, 0.9379], ["Si", 0.2207, 0.5262, 0.4625], ["N", 0.082, 0.8925, 0.6673], ["Si", 0.3719, 0.2023, 0.8739], ["Si", 0.6935, 0.9502, 0.8542], ["N", 0.2539, 0.9305, 0.7531], ["O", 0.0388, 0.4976, 0.9195], ["N", 0.6426, 0.7001, 0.8949], ["O", 0.273, 0.8881, 0.543], ["N", 0.8207, 0.0197, 0.8574], ["Si", 0.4883, 0.991, 0.8803], ["Si", 0.3829, 0.1745, 0.5847], ["O", 0.0051, 0.8235, 0.936], ["Si", 0.7413, 0.8449, 0.5065], ["Si", 0.9403, 0.764, 0.7731], ["N", 0.9228, 0.6578, 0.5907], ["Si", 0.7602, 0.4446, 0.5326], ["N", 0.7552, 0.9881, 0.5014], ["N", 0.9493, 0.044, 0.9228], ["N", 0.1339, 0.9899, 0.504], ["O", 0.2926, 0.4435, 0.6119], ["N", 0.8794, 0.2876, 0.6378], ["Si", 0.5089, 0.2586, 0.64], ["Si", 0.9305, 0.3194, 0.8523], ["O", 0.2349, 0.6345, 0.4921], ["Si", 0.6499, 0.0966, 0.68], ["N", 0.214, 0.1533, 0.7831], ["N", 0.6562, 0.0846, 0.4319], ["N", 0.5814, 0.2203, 0.6805], ["N", 0.7208, 0.4061, 0.698], ["N", 0.5731, 0.3182, 0.9221], ["Si", 0.5358, 0.6066, 0.8817], ["Si", 0.0887, 0.0264, 0.6882], ["O", 0.9077, 0.2431, 0.8898], ["O", 0.0583, 0.4722, 0.6058], ["N", 0.6236, 0.7771, 0.5297], ["N", 0.3744, 0.3202, 0.7683], ["N", 0.2583, 0.6918, 0.7427], ["Si", 0.2795, 0.5728, 0.7713], ["N", 0.6433, 0.3727, 0.5233], ["O", 0.1507, 0.5965, 0.4281], ["N", 0.1288, 0.5787, 0.9867], ["Si", 0.4786, 0.6794, 0.8029], ["O", 0.4767, 0.2439, 0.4794], ["O", 0.1241, 0.9034, 0.8768], ["N", 0.878, 0.658, 0.8983], ["N", 0.1209, 0.4347, 0.4833], ["Si", 0.8864, 0.2495, 0.5016], ["N", 0.7001, 0.0064, 0.5771], ["N", 0.5975, 0.1354, 0.9725], ["O", 0.6174, 0.9208, 0.8965], ["Si", 0.5959, 0.1761, 0.926], ["N", 0.3686, 0.0387, 0.5062], ["N", 0.6159, 0.6445, 0.7942], ["Si", 0.1415, 0.6434, 0.5263], ["N", 0.0856, 0.7725, 0.5385], ["Si", 0.6459, 0.6626, 0.4963], ["Si", 0.5807, 0.3784, 0.6923], ["N", 0.054, 0.0265, 0.8224], ["N", 0.151, 0.2395, 0.6329], ["N", 0.1744, 0.336, 0.5566], ["Si", 0.0827, 0.8868, 0.8313], ["Si", 0.9514, 0.7116, 0.5447], ["O", 0.4553, 0.6599, 0.8498], ["O", 0.5342, 0.7992, 0.9535], ["N", 0.8305, 0.1797, 0.4645], ["Si", 0.7398, 0.9164, 0.6135], ["O", 0.294, 0.8572, 0.4595], ["Si", 0.5548, 0.2689, 0.5207], ["O", 0.7247, 0.0667, 0.716], ["N", 0.9429, 0.4673, 0.8502], ["O", 0.708, 0.8396, 0.8282], ["Si", 0.1348, 0.145, 0.8267], ["Si", 0.731, 0.0856, 0.537], ["N", 0.5736, 0.0142, 0.8395], ["Si", 0.3529, 0.1908, 0.7881], ["Si", 0.1948, 0.0645, 0.745], ["Si", 0.8881, 0.7463, 0.9395], ["N", 0.3459, 0.3271, 0.8927], ["N", 0.0717, 0.9622, 0.5865], ["N", 0.8502, 0.4189, 0.5731], ["Si", 0.0126, 0.5232, 0.9647], ["N", 0.4308, 0.0619, 0.7733], ["N", 0.9962, 0.6321, 0.7916], ["Si", 0.1126, 0.1187, 0.4817], ["N", 0.8645, 0.9516, 0.4333], ["N", 0.0024, 0.2041, 0.5864], ["O", 0.062, 0.036, 0.7339], ["Si", 0.0499, 0.9498, 0.9241], ["N", 0.7718, 0.8328, 0.9471], ["N", 0.4221, 0.2502, 0.5453], ["Si", 0.6304, 0.4447, 0.9126], ["N", 0.0444, 0.7936, 0.7378], ["N", 0.0244, 0.2476, 0.8204], ["O", 0.9215, 0.4153, 0.7082], ["N", 0.8296, 0.2566, 0.7512], ["Si", 0.8549, 0.1115, 0.8969], ["N", 0.6604, 0.5075, 0.8652], ["N", 0.8386, 0.7949, 0.5393], ["Si", 0.2603, 0.2124, 0.6636], ["Si", 0.1814, 0.457, 0.5847], ["Si", 0.4324, 0.3801, 0.9247], ["Si", 0.845, 0.401, 0.669], ["Si", 0.7307, 0.7353, 0.7978], ["Si", 0.9779, 0.4882, 0.4855], ["Si", 0.1182, 0.9103, 0.5475], ["N", 0.1882, 0.9866, 0.9359], ["Si", 0.6445, 0.8071, 0.9276], ["O", 0.2051, 0.5596, 0.8094], ["Si", 0.0413, 0.7667, 0.6891], ["O", 0.0966, 0.0988, 0.4368], ["N", 0.7919, 0.6293, 0.8287], ["O", 0.3958, 0.3691, 0.971], ["N", 0.3782, 0.2036, 0.6317], ["Si", 0.4794, 0.4301, 0.7739], ["O", 0.9244, 0.7221, 0.6676], ["Si", 0.1794, 0.8036, 0.7586]]}, "structure_after_r2scan": {"lattice_angstrom": [[11.782, 0.0, 0.0], [0.0, 11.782, 0.0], [0.0, 0.0, 35.093]], "sites_fractional": [["Ga", 0.9749, 0.0159, 0.4105], ["In", 0.2629, 0.2898, 0.4276], ["Ga", 0.9913, 0.5207, 0.4189], ["In", 0.2254, 0.7501, 0.4163], ["Ga", 0.5308, 0.0221, 0.4056], ["In", 0.7193, 0.2441, 0.4209], ["Ga", 0.4584, 0.5163, 0.4349], ["In", 0.7795, 0.7887, 0.4187], ["As", 0.1054, 0.3724, 0.3798], ["As", 0.377, 0.1402, 0.3817], ["As", 0.1006, 0.8814, 0.3752], ["As", 0.3834, 0.6361, 0.38], ["As", 0.5947, 0.3922, 0.3862], ["As", 0.8707, 0.1514, 0.3705], ["As", 0.614, 0.8642, 0.3729], ["As", 0.8819, 0.64, 0.3756], ["Ga", 0.0046, 0.254, 0.3336], ["In", 0.2512, 0.0034, 0.3376], ["Ga", 0.0002, 0.7509, 0.333], ["In", 0.2476, 0.4992, 0.3393], ["Ga", 0.5008, 0.2568, 0.3381], ["In", 0.7511, 0.0009, 0.335], ["Ga", 0.4958, 0.7458, 0.334], ["In", 0.7442, 0.4983, 0.3392], ["As", 0.1151, 0.125, 0.2938], ["As", 0.385, 0.375, 0.2938], ["As", 0.1151, 0.625, 0.2938], ["As", 0.385, 0.875, 0.2938], ["As", 0.6151, 0.125, 0.2938], ["As", 0.885, 0.375, 0.2938], ["As", 0.6151, 0.625, 0.2938], ["As", 0.885, 0.875, 0.2938], ["Ga", 0.0, 0.0, 0.2518], ["In", 0.25, 0.25, 0.2518], ["Ga", 0.0, 0.5, 0.2518], ["In", 0.25, 0.75, 0.2518], ["Ga", 0.5, 0.0, 0.2518], ["In", 0.75, 0.25, 0.2518], ["Ga", 0.5, 0.5, 0.2518], ["In", 0.75, 0.75, 0.2518], ["As", 0.1151, 0.375, 0.2098], ["As", 0.385, 0.125, 0.2098], ["As", 0.1151, 0.875, 0.2098], ["As", 0.385, 0.625, 0.2098], ["As", 0.6151, 0.375, 0.2098], ["As", 0.885, 0.125, 0.2098], ["As", 0.6151, 0.875, 0.2098], ["As", 0.885, 0.625, 0.2098], ["Ga", 0.0, 0.25, 0.1679], ["In", 0.25, 0.0, 0.1679], ["Ga", 0.0, 0.75, 0.1679], ["In", 0.25, 0.5, 0.1679], ["Ga", 0.5, 0.25, 0.1679], ["In", 0.75, 0.0, 0.1679], ["Ga", 0.5, 0.75, 0.1679], ["In", 0.75, 0.5, 0.1679], ["As", 0.1151, 0.125, 0.1259], ["As", 0.385, 0.375, 0.1259], ["As", 0.1151, 0.625, 0.1259], ["As", 0.385, 0.875, 0.1259], ["As", 0.6151, 0.125, 0.1259], ["As", 0.885, 0.375, 0.1259], ["As", 0.6151, 0.625, 0.1259], ["As", 0.885, 0.875, 0.1259], ["Ga", 0.9979, 0.0008, 0.082], ["In", 0.2641, 0.233, 0.0849], ["Ga", 0.0123, 0.4879, 0.0879], ["In", 0.2541, 0.7486, 0.0826], ["Ga", 0.5051, 0.9918, 0.0831], ["In", 0.7547, 0.2443, 0.0816], ["Ga", 0.5068, 0.4942, 0.0832], ["In", 0.7475, 0.7538, 0.0859], ["As", 0.1417, 0.3739, 0.0479], ["As", 0.3798, 0.1015, 0.0363], ["As", 0.1068, 0.8634, 0.0393], ["As", 0.3994, 0.6265, 0.0399], ["As", 0.6206, 0.3711, 0.0375], ["As", 0.8854, 0.1173, 0.0341], ["As", 0.6462, 0.8984, 0.0404], ["As", 0.8722, 0.6002, 0.0553], ["Ga", 0.9864, 0.2903, 0.0129], ["In", 0.2231, 0.9925, 0.9913], ["Ga", 0.0143, 0.6876, 0.013], ["In", 0.2628, 0.5, 0.9986], ["Ga", 0.5435, 0.1997, 0.0063], ["In", 0.7652, 0.0028, 0.973], ["Ga", 0.5247, 0.7659, 0.0093], ["In", 0.777, 0.4889, 0.995], ["N", 0.4763, 0.5142, 0.9158], ["Si", 0.2214, 0.9934, 0.8925], ["N", 0.9315, 0.8476, 0.8156], ["Si", 0.2503, 0.933, 0.4951], ["O", 0.6232, 0.14, 0.7832], ["N", 0.8454, 0.0742, 0.7845], ["N", 0.7027, 0.58, 0.5351], ["Si", 0.7645, 0.0393, 0.4584], ["N", 0.1999, 0.1006, 0.6969], ["Si", 0.5652, 0.0522, 0.6009], ["O", 0.1781, 0.565, 0.5631], ["Si", 0.5163, 0.0954, 0.8082], ["N", 0.224, 0.4798, 0.7364], ["N", 0.2178, 0.121, 0.8651], ["N", 0.7031, 0.7557, 0.6106], ["Si", 0.7376, 0.6191, 0.8775], ["O", 0.1129, 0.6532, 0.6828], ["N", 0.1485, 0.7864, 0.8103], ["N", 0.3216, 0.4488, 0.4508], ["N", 0.9824, 0.5911, 0.5186], ["O", 0.563, 0.1931, 0.6063], ["Si", 0.8588, 0.2711, 0.585], ["N", 0.2197, 0.2133, 0.4868], ["N", 0.419, 0.1869, 0.8288], ["N", 0.6215, 0.9968, 0.6451], ["Si", 0.8928, 0.9875, 0.8189], ["N", 0.2854, 0.3304, 0.6846], ["N", 0.4624, 0.1206, 0.9027], ["N", 0.4705, 0.4213, 0.7256], ["Si", 0.8464, 0.7398, 0.6279], ["Si", 0.9068, 0.507, 0.6032], ["N", 0.4309, 0.0278, 0.5856], ["Si", 0.3719, 0.9175, 0.7729], ["O", 0.7053, 0.1556, 0.9037], ["Si", 0.1267, 0.3099, 0.5113], ["Si", 0.9736, 0.5617, 0.8853], ["N", 0.8026, 0.1942, 0.5456], ["Si", 0.737, 0.1263, 0.7577], ["N", 0.976, 0.0728, 0.658], ["Si", 0.3224, 0.0005, 0.5561], ["Si", 0.1269, 0.205, 0.5852], ["O", 0.0684, 0.6459, 0.8668], ["O", 0.5914, 0.1332, 0.5292], ["O", 0.8094, 0.2802, 0.8271], ["Si", 0.9856, 0.2005, 0.637], ["O", 0.5779, 0.4065, 0.7986], ["Si", 0.9892, 0.948, 0.6297], ["N", 0.8577, 0.8873, 0.6266], ["Si", 0.2185, 0.5973, 0.7057], ["N", 0.7909, 0.7574, 0.7613], ["Si", 0.3533, 0.1787, 0.5051], ["N", 0.3435, 0.9266, 0.8865], ["N", 0.3988, 0.5497, 0.7862], ["O", 0.8382, 0.5054, 0.6438], ["Si", 0.7034, 0.7092, 0.5624], ["N", 0.905, 0.6357, 0.9727], ["Si", 0.8841, 0.2148, 0.7936], ["O", 0.5392, 0.5842, 0.4728], ["N", 0.4856, 0.3939, 0.6499], ["Si", 0.341, 0.4368, 0.6538], ["N", 0.7874, 0.4724, 0.7798], ["Si", 0.0976, 0.6516, 0.8218], ["Si", 0.6659, 0.5119, 0.8103], ["Si", 0.3211, 0.3765, 0.7277], ["Si", 0.7952, 0.3896, 0.7389], ["N", 0.4298, 0.8034, 0.7876], ["N", 0.9331, 0.4042, 0.9837], ["O", 0.3155, 0.5604, 0.6737], ["N", 0.7128, 0.7459, 0.4704], ["N", 0.0151, 0.2161, 0.5049], ["N", 0.2348, 0.1108, 0.5728], ["Si", 0.8822, 0.5376, 0.81], ["N", 0.8535, 0.3922, 0.4999], ["O", 0.7127, 0.4854, 0.9398], ["Si", 0.2057, 0.5208, 0.4652], ["N", 0.0624, 0.8853, 0.6691], ["Si", 0.3573, 0.1971, 0.8737], ["Si", 0.6745, 0.9423, 0.8552], ["N", 0.2389, 0.9236, 0.7536], ["O", 0.0272, 0.4952, 0.9207], ["N", 0.6265, 0.6944, 0.8965], ["O", 0.2529, 0.8815, 0.545], ["N", 0.8028, 0.0126, 0.8581], ["Si", 0.4687, 0.9872, 0.8834], ["Si", 0.3646, 0.1674, 0.5866], ["O", 0.9834, 0.8217, 0.9389], ["Si", 0.7237, 0.8381, 0.5082], ["Si", 0.9249, 0.7586, 0.7743], ["N", 0.9046, 0.65, 0.5927], ["Si", 0.7441, 0.438, 0.534], ["N", 0.7401, 0.9812, 0.5026], ["N", 0.9047, 0.0346, 0.9284], ["N", 0.1145, 0.9832, 0.5057], ["O", 0.2706, 0.4364, 0.6144], ["N", 0.8595, 0.2798, 0.6391], ["Si", 0.4902, 0.2508, 0.6415], ["Si", 0.9228, 0.3138, 0.8519], ["O", 0.2193, 0.6276, 0.4954], ["Si", 0.6306, 0.089, 0.6813], ["N", 0.2012, 0.1433, 0.7839], ["N", 0.6467, 0.0793, 0.4322], ["N", 0.562, 0.213, 0.6823], ["N", 0.702, 0.3987, 0.6992], ["N", 0.5474, 0.3173, 0.9279], ["Si", 0.5206, 0.6022, 0.8813], ["Si", 0.0698, 0.0192, 0.6895], ["O", 0.9114, 0.2301, 0.8888], ["O", 0.0378, 0.4621, 0.6089], ["N", 0.6064, 0.77, 0.5311], ["N", 0.3571, 0.3147, 0.7705], ["N", 0.2402, 0.6849, 0.745], ["Si", 0.2626, 0.566, 0.7734], ["N", 0.6284, 0.3618, 0.5253], ["O", 0.1382, 0.5928, 0.4307], ["N", 0.1136, 0.5853, 0.9876], ["Si", 0.4638, 0.6733, 0.8026], ["O", 0.4596, 0.2354, 0.4812], ["O", 0.0958, 0.9059, 0.8804], ["N", 0.8621, 0.6502, 0.8991], ["N", 0.1046, 0.4293, 0.4851], ["Si", 0.8699, 0.2443, 0.5032], ["N", 0.6823, 0.9986, 0.5786], ["N", 0.6151, 0.1157, 0.9691], ["O", 0.5993, 0.9169, 0.8998], ["Si", 0.5822, 0.1765, 0.9255], ["N", 0.3497, 0.0316, 0.5083], ["N", 0.6008, 0.6375, 0.7945], ["Si", 0.1226, 0.637, 0.5285], ["N", 0.0665, 0.7657, 0.541], ["Si", 0.6274, 0.6567, 0.4978], ["Si", 0.5614, 0.3721, 0.6932], ["N", 0.0373, 0.0234, 0.8246], ["N", 0.1311, 0.2307, 0.6346], ["N", 0.1548, 0.3295, 0.5586], ["Si", 0.0638, 0.8832, 0.8329], ["Si", 0.9329, 0.7044, 0.5468], ["O", 0.4419, 0.6593, 0.8498], ["O", 0.5214, 0.7907, 0.9584], ["N", 0.8167, 0.1739, 0.4658], ["Si", 0.7207, 0.9072, 0.6149], ["O", 0.2764, 0.8499, 0.4617], ["Si", 0.5363, 0.2596, 0.5223], ["O", 0.7043, 0.0597, 0.7179], ["N", 0.9309, 0.4613, 0.8514], ["O", 0.6912, 0.8311, 0.83], ["Si", 0.1194, 0.1413, 0.826], ["Si", 0.7136, 0.0777, 0.5384], ["N", 0.5518, 0.0033, 0.842], ["Si", 0.3396, 0.1831, 0.7881], ["Si", 0.1792, 0.0571, 0.7451], ["Si", 0.8708, 0.7363, 0.9399], ["N", 0.3312, 0.3257, 0.8898], ["N", 0.0538, 0.9571, 0.5885], ["N", 0.8321, 0.4121, 0.5746], ["Si", 0.0014, 0.5214, 0.9656], ["N", 0.4178, 0.0543, 0.7737], ["N", 0.9811, 0.6286, 0.7938], ["Si", 0.0954, 0.1131, 0.4836], ["N", 0.8528, 0.9463, 0.4347], ["N", 0.9825, 0.1967, 0.588], ["O", 0.0457, 0.0277, 0.7357], ["Si", 0.0201, 0.9473, 0.9244], ["N", 0.7554, 0.8226, 0.9484], ["N", 0.405, 0.2424, 0.5471], ["Si", 0.609, 0.4412, 0.9149], ["N", 0.0279, 0.7879, 0.7395], ["N", 0.0117, 0.2449, 0.8187], ["O", 0.9036, 0.4063, 0.7087], ["N", 0.8092, 0.2517, 0.7527], ["Si", 0.8344, 0.1125, 0.8948], ["N", 0.6423, 0.5018, 0.8671], ["N", 0.8194, 0.7871, 0.5415], ["Si", 0.2413, 0.2062, 0.6647], ["Si", 0.1599, 0.4494, 0.5869], ["Si", 0.4069, 0.384, 0.9245], ["Si", 0.8251, 0.393, 0.6697], ["Si", 0.7143, 0.7279, 0.799], ["Si", 0.9611, 0.4826, 0.4865], ["Si", 0.0982, 0.9036, 0.5493], ["N", 0.1531, 0.9987, 0.9374], ["Si", 0.6267, 0.8005, 0.9289], ["O", 0.191, 0.5571, 0.8124], ["Si", 0.0231, 0.7597, 0.6906], ["O", 0.0834, 0.0935, 0.4385], ["N", 0.7753, 0.6207, 0.8298], ["O", 0.347, 0.3853, 0.966], ["N", 0.3593, 0.1969, 0.6336], ["Si", 0.4631, 0.4241, 0.7747], ["O", 0.9058, 0.7144, 0.6696], ["Si", 0.1628, 0.7984, 0.76]]}, "definitions": "The barrier for holes is the channel's valence edge less the insulator's, and that for electrons is the insulator's conduction edge less the channel's. By our own rule, the glass's valence edge passes over one filled level for every 20 anions, which in oxides usually puts it 0.2 to 0.7 eV under the highest, and with nitrogen can put it further. Its conduction edge passes over up to as many empty levels that are spread over fewer than ten atoms.", "notes_on_the_results": {"why_null": "Most of this design's stacks have no gap, so charge can cross their interfaces and pin the line-up. The mean barriers are left null, as are those of each stack with no gap."}, "run_times": ["r²SCAN and HSE06 on the channel's crystal in our DFT code (8 atoms): 279 s on 16 vCPUs (AMD EPYC).", "melt, quench and vibrations of the glass with PET-MAD, 6 runs (129 atoms): 2,822 to 3,154 s each on 4 vCPUs (AMD EPYC).", "r²SCAN relaxation of the glass in our DFT code, 5 runs (129 atoms): 83 to 142 s each on 16 vCPUs (AMD EPYC, Intel Xeon).", "levels of the glass in our DFT code, once with HSE06 and twice with dielectric-dependent PBE0, 5 runs (129 atoms): 141 to 441 s each on 16 vCPUs (AMD EPYC, Intel Xeon).", "r²SCAN relaxation of the glass in our DFT code, with no result: 363 s on 16 vCPUs (Intel Xeon).", "melt and quench of the insulator on the channel with PET-MAD, 10 runs (278 atoms): 580 to 1,343 s each on 16 vCPUs (AMD EPYC, Intel Xeon).", "r²SCAN relaxation of the stack in our DFT code, 10 runs (278 atoms): 230 to 910 s each on 16 vCPUs (AMD EPYC, Intel Xeon)."]}